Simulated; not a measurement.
{"formula": "C4H20B20Te4", "space_group": "P-1", "property": "effective masses", "method": {"name": "r²SCAN+rVV10 without spin–orbit coupling or phonons, as the bare bands' conductivity masses, averaged over each edge's carriers at 300 K", "program": "The DFT code and BoltzTraP2 26.3.1"}, "notes": ["A carrier's mass is the harmonic mean over directions.", "The distance to the next band is the least at one k-point, among the states within 0.1 eV of the edge.", "Spin–orbit coupling on its heavy atoms can change the masses markedly.", "Coordinates of k are in the reciprocal axes of the conventional cell.", "The remaining notes are on the crystal's structure and ground state.", "In a crystal of molecules, the gap in r²SCAN+rVV10 was typically 35 to 45% narrower than by G₀W₀ in our tests."], "caution": "Some of these results are doubtful; see the notes after them.", "structure": {"cell": {"a": 6.688, "b": 8.497, "c": 9.729, "alpha": 83.2, "beta": 79.59, "gamma": 82.36}, "sites": [["C", "2i", 0.1629, 0.3986, 0.2529], ["C", "2i", 0.2619, 0.2738, 0.3782], ["H", "2i", 0.0477, 0.991, 0.7702], ["H", "2i", 0.1011, 0.6369, 0.8852], ["H", "2i", 0.1199, 0.7165, 0.5764], ["H", "2i", 0.1877, 0.0026, 0.4769], ["H", "2i", 0.2328, 0.1234, 0.9609], ["H", "2i", 0.31, 0.4669, 0.0038], ["H", "2i", 0.3607, 0.8168, 0.9544], ["H", "2i", 0.4153, 0.8973, 0.1896], ["H", "2i", 0.4037, 0.8934, 0.6328], ["H", "2i", 0.5241, 0.4475, 0.2495], ["B", "2i", 0.0288, 0.2504, 0.3416], ["B", "2i", 0.0457, 0.2962, 0.1568], ["B", "2i", 0.0796, 0.0951, 0.2283], ["B", "2i", 0.215, 0.0845, 0.3698], ["B", "2i", 0.243, 0.1616, 0.0726], ["B", "2i", 0.2903, 0.3575, 0.0905], ["B", "2i", 0.3474, 0.0317, 0.2041], ["B", "2i", 0.4219, 0.349, 0.235], ["B", "2i", 0.4594, 0.1461, 0.304], ["B", "2i", 0.4783, 0.1962, 0.1206], ["Te", "2i", 0.0723, 0.6515, 0.2691], ["Te", "2i", 0.3028, 0.344, 0.5777]], "relaxed_in": "r²SCAN+rVV10", "starting_structure": "a calculated one from the Materials Project"}, "values": {"electron_mass_mₑ": 1.8, "electron_masses_by_direction_mₑ": {"at 11° from [110]": 1.2, "at 20° from [1−1−1]": 1.8, "at 21° from [1−11]": 3.3}, "electron_density_of_states_mass_mₑ": 2.5, "effective_density_of_conduction_states_at_300_K_per_cm3": 9.7e+19, "conduction_bottom_at": "near k = (0.12, 0.43, 0.33)", "distance_to_the_next_conduction_band_eV": 0.17, "hole_mass_mₑ": 4.0, "hole_masses_by_direction_mₑ": {"at 21° from [1−11]": 2.4, "at 19° from [1−1−1]": 4.2, "at 13° from [11−1]": 10}, "hole_density_of_states_mass_mₑ": 4.2, "effective_density_of_valence_states_at_300_K_per_cm3": 2.2e+20, "valence_top_at": "zone-boundary point k = (0.5, 0.5, 0)", "distance_to_the_next_valence_band_eV": 0.2}, "ground_state": {"method": "r²SCAN+rVV10", "program": "dft", "energy_above_hull_meV_per_atom": 97, "magnetic_order": "none"}, "notes_on_the_results": {"on_the_method": {"known_error": "We have no test on crystals of molecules or on bands as narrow as its holes', whose masses depend strongly on the functional, and whose real carriers often hop as small polarons."}}, "run_times": {"this_property": ["r²SCAN+rVV10 single point with band energies, 6 runs (48 atoms, 18 k-points): from 8 s (bands at 1 k-point) to 47 s (bands at 320 k-points) on 16 vCPUs (AMD EPYC), summing to 3.1 min.", "BoltzTraP2, band interpolation and Boltzmann transport (48 atoms, 6 bands, 544 irreducible k-points): 4 s on 4 vCPUs (Intel Xeon).", "Together these used 50 vCPU-minutes."]}}